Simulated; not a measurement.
{"formula": "Mn5Rh6In", "space_group": "Immm", "property": "magnetic ground state among collinear orders", "method": {"name": "r²SCAN", "program": "dft", "known_error": "On metals of V to Ni other than oxides and halides in our tests, it told rightly whether a magnet has a net moment or is an antiferromagnet in 82 of 96, made strong magnets' net moments 14% too large on average, and gave moments to 13 of 22 that have no magnetic order. Its competing phases and elements may have used any of our builds. Put on one zero, their energies agreed within 0.13 meV per atom in nine of ten, but about one magnetic run in fifty ended in another state."}, "notes": ["The moments are spins alone, and a site's is that within a sphere whose radius is about 0.4 of its atom's shortest bond.", "A label such as Mn1 counts that element's sites, in the structure's order.", "Plain r²SCAN's moments in the antiferromagnetic metals that we tested were about right where the measured ones are large, but 1 to 2 μB too high where those are about 2 μB or less. Plain r²SCAN also gives moments, small or large, to many metals that have no magnetic order.", "r²SCAN's large moments on Mn made several metals' volumes over 5% too large in our tests."], "caution": "Some of these results are doubtful; see the notes after them.", "values": {"magnetic_order": "antiferromagnetic", "kind_of_order_is_decided_in_this_method": true, "net_moment_μB_per_formula_unit": 0.0, "site_moments_μB": {"Mn1": [3.88, -3.88], "Mn2": [3.92, -3.92], "Mn3": [3.91, -3.91], "Rh1": [0.49, -0.49], "Rh2": [0.26, -0.26], "In": [0.03, -0.03]}, "list_of_orders": [{"order": "the ground state's order (spins opposed in half of the Mn2–Mn3 pairs at 3.07 Å and none of the Mn1–Mn3 pairs at 3.07 Å)", "energy_meV_per_magnetic_atom": -20}, {"order": "spins opposed in 3/4 of the Mn2–Mn3 pairs at 3.07 Å and none of the Mn1–Mn3 pairs at 3.07 Å", "energy_meV_per_magnetic_atom": -4.2}, {"order": "spins opposed in 1/4 of the Mn2–Mn3 pairs at 3.07 Å and none of the Mn1–Mn3 pairs at 3.07 Å", "energy_meV_per_magnetic_atom": -4.0}, {"order": "parallel spins", "energy_meV_per_magnetic_atom": 0}, {"order": "spins opposed in all of the Mn2–Mn3 pairs at 3.07 Å and none of the Mn1–Mn3 pairs at 3.07 Å", "energy_meV_per_magnetic_atom": 51}]}, "structure": {"cell": {"a": 4.292, "b": 6.233, "c": 12.945}, "sites": [["Mn", "2a", 0, 0, 0], ["Mn", "4i", 0, 0, 0.3346], ["Mn", "4j", 0.5, 0, 0.1675], ["Rh", "4h", 0, 0.2602, 0.5], ["Rh", "8l", 0, 0.243, 0.1705], ["In", "2d", 0.5, 0, 0.5]], "relaxed_in": "r²SCAN", "starting_structure": "a calculated one from the Alexandria database"}, "ground_state": {"method": "r²SCAN", "program": "dft", "energy_above_hull_meV_per_atom": 6}, "notes_on_the_results": {"notes": ["By their coarse meshes of k-points, the list's energies can be several meV off.", "Spins are opposed in all of the Mn2–Mn3 pairs at 3.05 Å and in none of the Mn1–Mn3 pairs at 3.05 Å. The spins form (001) layers 2.2 Å apart, three up and three down.", "This is the lowest state found from 27 collinear starts. The list's distances and energies, per Mn, are from rougher runs with fewer k-points, on the structure relaxed from parallel spins. With the two compared states relaxed and with the full k-points, this state lies 29 meV per Mn below parallel spins. The list leaves out further states, from −3.9 up."]}}